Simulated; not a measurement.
{"formula": "Hf2PdAl3", "space_group": "P6_3/mmc", "property": "orbital make-up of the electronic states", "method": {"name": "r²SCAN, with Löwdin's projections of the states", "program": "our DFT code", "known_error": "In our tests on 61 crystals, our DFT code and VASP agreed within 0.05 eV on a centre and 1 point on a share nine times in ten, but another choice of orbitals often changes a share by 10 to 60% of itself, and typically moves a centre by 0.1 eV, or by 0.3 for an early metal's d and 0.7 for a metal's p."}, "notes": ["Our DFT code projects the states on free atoms' orbitals, made orthogonal by Löwdin's method, and our own script averages over energy, so counts and shares are approximate.", "A shell's centre is the mean energy of the middle 80% of its filled states, over all its element's atoms, and its marks are the means around their 10% and 90% points. Its count includes its share of the bonds, so a formally empty shell has one too.", "Energies are from the Fermi level, and states are counted down to −12 eV, or −17 for Hf 5d and Al 3p. A shell may have gaps between its marks, so its centre is a mean and needn't be a level. Weight in a distant band can pull a mark far out, and the centre too.", "Densities of states are of both spins, and are converged to about 5%, except beside narrow peaks and in dips. Those at the Fermi level are averaged over about 0.1 eV, so beside a steep edge they take in its tail.", "The rest of the states lies in shells that aren't named, such as most elements' outer s, or in no orbital, as between the atoms. Most metals' empty p shells aren't projected on, so their neighbours' counts and shares take in part of that weight.", "These states are calculated without spin–orbit coupling, which would split Hf 5d."], "caution": "The crystal's structure or ground state is in some doubt; see the notes after the results.", "values": {"filled_shells": {"Hf 5d": {"electrons_per_atom": 3.1, "centre_eV": -1.83, "lower_mark_eV": -5.3, "upper_mark_eV": -0.2}, "Pd 4d": {"electrons_per_atom": 9.2, "centre_eV": -3.99, "lower_mark_eV": -5.3, "upper_mark_eV": -2.3}, "Al 3p": {"electrons_per_atom": 2.3, "centre_eV": -3.46, "lower_mark_eV": -7.3, "upper_mark_eV": -0.8}}, "states_at_the_fermi_level_per_eV_per_atom": 0.59, "mean_states_per_eV_per_atom_in_ranges_from_the_fermi_level": {"−1.5 to 0 eV": 0.65, "−0.3 to 0 eV": 0.68, "0 to 0.3 eV": 0.58, "0 to 1.5 eV": 0.4}, "shares_at_the_fermi_level_percent": {"Hf 5d": 67, "Al 3p": 15, "Pd 4d": 8, "the rest": 10}, "states_at_the_fermi_level_per_eV_per_atom_of_its_element": {"Hf 5d": 1.2, "Pd 4d": 0.28, "Al 3p": 0.18}}, "structure": {"cell": {"a": 5.304, "c": 8.315}, "sites": [["Hf", "4f", "1/3", "2/3", 0.0672], ["Pd", "2a", 0, 0, 0], ["Al", "6h", 0.8304, 0.6608, 0.25]], "relaxed_in": "r²SCAN", "starting_structure": "a calculated one from the Materials Project"}, "ground_state": {"method": "r²SCAN", "program": "our DFT code", "energy_above_hull_meV_per_atom": 0, "magnetic_order": "ferromagnetic", "kind_of_order_is_decided_in_this_method": false}, "notes_on_the_results": {"notes": ["Within 1.5 eV of the Fermi level the density of states, per eV and atom and averaged over about 0.1 eV, is highest (0.78) at −0.40 eV. It stays above half of that from −2.38 to +0.78 eV, which reaches beyond those 1.5 eV. Within 1.5 eV of the Fermi level it is lowest (0.26) at +1.05 eV.", "The remaining notes are on the crystal's structure and ground state.", "The magnetic order is undecided, since the lowest states are too close to rank with confidence. DFT often gives a metal weak moments that the real one lacks, so this one's may not be real."]}, "run_times": {"this_property": ["Our DFT code, r²SCAN single point with density of states, 2 runs (12 atoms, 320 k-points, 1,568-point k-mesh for the density of states, spin-polarised): 35 to 39 s each on 16 vCPUs (AMD EPYC)."]}}